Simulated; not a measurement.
{"formula": "AgCd2GaS4", "space_group": "Pmn2_1", "property": "relaxed structure and ground state", "method": {"name": "B3LYP", "program": "dft", "in_general": "The crystal is relaxed with density functional theory in a plane-wave PAW code, using B3LYP, a hybrid functional that was fitted to molecules, with a fifth of exact exchange, with spin. DFT starts from a learned potential's guess (PET-MAD or PET-OMat) where that lies near the starting structure, and from the starting structure too where the guess goes far. A few collinear magnetic orders are tried wherever a moment survives, and the relaxation keeps the starting symmetry unless such an order lowers it. All this is at 0 K, for perfectly ordered crystals, without zero-point energy, spin–orbit coupling, a Hubbard U or long-range dispersion forces. Here r²SCAN relaxes each crystal first and searches its magnetic orders. B3LYP then relaxes it again on a coarser k-mesh, and its energy is corrected to the usual mesh by the change that r²SCAN shows between the two. In HSE06, where we tested it, that leaves an error of about 2 meV per atom in an insulator, and up to 20 in a metal. Where both functionals give a crystal no moments and a gap of over 0.15 eV, and r²SCAN shows that the coarser mesh displaces its structure, that is corrected in the same way."}, "structure": {"cell": {"a": 8.336, "b": 7.058, "c": 6.745}, "sites": [["Ag", "2a", 0, 0.1569, 0], ["Cd", "4b", 0.2474, 0.3255, 0.4974], ["Ga", "2a", 0, 0.8221, 0.5], ["S", "2a", 0, 0.1336, 0.6099], ["S", "2a", 0, 0.8162, 0.1568], ["S", "4b", 0.23, 0.6745, 0.6144]], "relaxed_in": "B3LYP", "starting_structure": "a measured one from the Crystallography Open Database", "before_relaxation": {"space_group": "Pmn2_1", "cell": {"a": 8.139, "b": 6.939, "c": 6.601}, "sites": [["Ag", "2a", 0, 0.161, 0], ["Cd", "4b", 0.2477, 0.3264, 0.4972], ["Ga", "2a", 0, 0.8257, 0.5002], ["S", "2a", 0, 0.1394, 0.6132], ["S", "2a", 0, 0.8222, 0.1461], ["S", "4b", 0.2357, 0.6725, 0.6132]]}}, "values": {"volume_Å3_per_atom": 24.8, "density_g_per_cm3": 4.44, "formation_energy_eV_per_atom": -0.752, "band_gap_eV": 2.32, "least_direct_gap_eV": 2.32, "magnetic_order": "none"}, "measured": ["Measured at an unlisted temperature: a = 8.139 Å, b = 6.939 Å and c = 6.601 Å (Pervukhina et al., Acta Crystallographica E, 2005; COD 2205826). The relaxed volume is 6.5% larger. In the measured cell, the relaxed fractional coordinates put every atom within 0.08 Å of its measured place."], "notes_on_the_results": {"notes": ["Relaxed AgCd₂GaS₄: space group Pmn2_1, 16 atoms in the primitive cell, 24.80 Å³ per atom, 4.44 g/cm³", "Neighbours: Ag has 4 S (1 at 2.63, 1 at 2.64 and 2 at 2.66 Å) [AgS₄ tetrahedron, angles 107 to 116°]. Cd has 4 S (1 at 2.57, 1 at 2.58 and 2 at 2.59 Å) [CdS₄ tetrahedron]. Ga has 4 S (2 at 2.31 and 2 at 2.32 Å) [GaS₄ tetrahedron]. S1 has 1 Ga at 2.32 Å, 2 Cd at 2.58 Å and 1 Ag at 2.64 Å. S2 has 1 Ga at 2.32 Å, 2 Cd at 2.57 Å and 1 Ag at 2.63 Å. S3 has 1 Ga at 2.31 Å, 2 Cd at 2.59 Å and 1 Ag at 2.66 Å.", "Formation energy: −0.752 eV per atom, from fcc Ag (space group Fm-3m), hcp Cd (space group P6_3/mmc), α-Ga (space group Cmce) and orthorhombic S₈ (space group Fddd).", "Magnetism: no moments.", "r²SCAN had relaxed the crystal to 23.47 Å³ per atom.", "Band gap (B3LYP): 2.32 eV, direct, at Γ. On this structure r²SCAN's gap is 1.47 eV, and direct."]}, "run_times": {"this_calculation": ["r²SCAN single point, 4 runs (16 atoms): from 17 s (3×3×3 k-mesh) to 41 s (96 k-points) on 4 vCPUs, summing to 1.8 min.", "r²SCAN relaxation (16 atoms, 36 k-points, 4 steps): 7 s on 16 vCPUs (AMD EPYC).", "B3LYP relaxation (16 atoms, 3×3×3 k-mesh, 5 steps): 2.5 min on 16 vCPUs (Intel Xeon).", "r²SCAN single point with band energies (16 atoms, 36 k-points, bands at 72 k-points): 12 s on 16 vCPUs (AMD EPYC).", "r²SCAN single point with band energies, 3 runs (16 atoms, 36 k-points): from 13 s to 21 s (both of those: bands at 6 k-points) on 4 vCPUs (AMD EPYC), summing to 49 s.", "B3LYP single point (16 atoms, 54 k-points): 48 s on 32 vCPUs (Intel Xeon).", "Together these used 81 vCPU-minutes."]}}